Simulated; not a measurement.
{"formula": "NiRu2Pt8", "space_group": "C2/m", "property": "Mössbauer parameters", "of": {"nucleus": "99Ru"}, "method": {"name": "r²SCAN", "program": "dft", "known_error": "In our tests its isomer shifts missed 11 measured ones by 0.06 mm/s on average, of a range of 1.9."}, "notes": ["The parameters are for atoms at rest. Velocities are for the γ ray of 89.4 keV. The coupling is eQVzz, for the excited level's tabulated quadrupole moment Q of +231 mb (Stone, IAEA, INDC(NDS)-0833, 2021).", "The hyperfine field rests on the calculated magnetic order, leaves out its orbital and dipolar parts, which can be as large, and isn't given as a value. In our tests on two oxides, with parallel spins, it was 0.9 and 2.9 times the measured one.", "The isomer shift is against Ru metal, from the density at the nucleus by a straight line that is fitted to the measured shifts of 11 sites. Four of those are complex ions, which we calculated in salts of our own choice. We haven't compared this nucleus's calculated couplings with measured ones.", "Spin–orbit coupling is left out, which can move the gradients at and beside Pt. In our tests it moved some heavy elements' by next to nothing, and Bi's in Bi₂Se₃ by over half.", "The gradients are those of the magnetic state, whose order, uneven filling of the orbitals or slight distortion can give a site a gradient or an asymmetry that the structure's symmetry forbids.", "The remaining notes are on the crystal's structure and ground state.", "The magnetic orders were compared without spin–orbit coupling, which is strong on Ru, and can change which is lowest.", "r²SCAN can give a metal moments that are too large, or that the real one lacks, and can choose the wrong order."], "values": {"sites": {"Ru": {"isomer_shift_mm_per_s": -0.3, "quadrupole_coupling_mm_per_s": -0.03, "Vzz_1e21_V_per_m2": -0.32, "asymmetry": 0.63, "Vzz_axis": "at 62° to its shortest bond (to Pt)", "contact_hyperfine_field_T": null}}}, "structure": {"cell": {"a": 13.974, "b": 3.879, "c": 6.157, "beta": 105.11}, "sites": [["Ni", "2a", 0, 0, 0], ["Ru", "4i", 0.2731, 0, 0.3717], ["Pt", "4i", 0.093, 0, 0.4521], ["Pt", "4i", 0.181, 0, 0.9174], ["Pt", "4i", 0.3628, 0, 0.8111], ["Pt", "4i", 0.4529, 0, 0.2664]], "relaxed_in": "r²SCAN", "starting_structure": "a calculated one from the Alexandria database"}, "ground_state": {"method": "r²SCAN", "program": "dft", "energy_above_hull_meV_per_atom": 30, "magnetic_order": "ferromagnetic"}, "notes_on_the_results": {"notes": ["At Ru the calculation gives a contact hyperfine field of −18.9 T, counted as positive along the crystal's net spin moment.", "By Löwdin's projections, Ru's d orbitals hold 7.19 electrons, and dxy + dx²−y² − (dxz + dyz)/2 − dz² is +0.01, with z along the axis of Vzz. These counts move charge from anions to cations, so they compare only between sites with like neighbours, and to about 0.03 electron. A positive imbalance makes Vzz more positive, but uneven p orbitals, which aren't counted, often outweigh it."]}, "run_times": {"this_property": ["r²SCAN single point with electric field gradients, 2 runs (11 atoms, spin-polarised): 1.7 min (600 k-points) and 5.7 min (1,280 k-points) on 16 vCPUs (Intel Xeon).", "r²SCAN single point (11 atoms, 640 k-points, spin-polarised): 65 s on 16 vCPUs (AMD EPYC).", "Together these used 2.3 vCPU-hours."]}}